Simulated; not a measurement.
{"series": "Films of AgAuZn2 (space group Fm-3m) with diffuse faces", "what_changes": "the face and the current's direction", "about": "These values are gathered from the members' own records, and the series may have further members that aren't given here. A pair of members is compared in the methods that have both. The methods disagree on it if two put it in opposite orders, each by more than any stated margin, and it's otherwise too close to tell if one is within that margin. Signs are counted likewise. A percentage is null where the mean size is within the margin. Agreement between methods doesn't show that they're right.", "quantities": [{"quantity": "the resistivity at 10 nm and 295 K, in µΩ cm", "methods_and_checks": ["Plane-wave PAW DFT, on perfect crystals, each at its functional's own 0 K lattice. Each film or square line is a flawless single crystal at 295 K, with the bulk's bands, and with walls that are assumed to scatter every electron diffusely. Grain boundaries, liners, surface states and confinement are left out, so the narrowest widths only show that model's limit. It's solved in the relaxation-time approximation, in which each state takes the transport time of the nearest patch of the Fermi surface in the bulk's full Boltzmann solution for scattering by phonons. A mean is over 192 evenly spread orientations, as for long grains in series. This model passed its lab check on elemental metals' films. With diffuse faces the main method differed from 16 measured rises in resistivity of thin single-crystal films, of 6 elemental metals and nearly all from one laboratory, by 39% on average (12 too low), where our limit for passing is 50%, and gave about half of the one magnet's. It differed from 12 less certain values by a factor of 1.5 on average. An earlier study of this model missed a stricter limit on more films. Lines are unchecked. No compound has a firm check. The indices count a conventional cell whose a, b and c are 6.28, 6.28 and 6.28 Å."], "members": [{"member": "(001), with the current along [110]", "r²SCAN": 11.3, "PBEsol": 11.2, "RPBE": 13.5, "r²SCAN with spin–orbit coupling": 11.8}, {"member": "(001), with the current at right angles to [110]", "r²SCAN": 11.3, "PBEsol": 11.2, "RPBE": 13.5, "r²SCAN with spin–orbit coupling": 11.8}, {"member": "(110), with the current along [1-10]", "r²SCAN": 9.72, "PBEsol": 9.48, "RPBE": 11.9, "r²SCAN with spin–orbit coupling": 10.5}, {"member": "(110), with the current at right angles to [1-10]", "r²SCAN": 9.99, "PBEsol": 9.85, "RPBE": 12.2, "r²SCAN with spin–orbit coupling": 10.7}, {"member": "(111), with the current along [10-1]", "r²SCAN": 10.9, "PBEsol": 10.7, "RPBE": 13.0, "r²SCAN with spin–orbit coupling": 11.6}, {"member": "(111), with the current at right angles to [10-1]", "r²SCAN": 10.9, "PBEsol": 10.7, "RPBE": 13.0, "r²SCAN with spin–orbit coupling": 11.6}], "agreement": {"margin": 0.1, "all methods": {"on_each_member's_sign": {"agree": 6, "disagree": 0}, "on_each_pair's_order": {"agree": 13, "disagree": 0, "too_close_to_tell": 2}}, "PBEsol against r²SCAN": {"on_each_member's_sign": {"agree": 6, "disagree": 0}, "on_each_pair's_order": {"agree": 13, "disagree": 0, "too_close_to_tell": 2}, "mean_difference": -0.163, "mean_absolute_difference_as_percent_of_the_mean_size": 1.5, "mean_absolute_difference_in_changes_between_members_as_percent_of_their_mean_size": 9.0}, "RPBE against r²SCAN": {"on_each_member's_sign": {"agree": 6, "disagree": 0}, "on_each_pair's_order": {"agree": 13, "disagree": 0, "too_close_to_tell": 2}, "mean_difference": 2.16, "mean_absolute_difference_as_percent_of_the_mean_size": 20.3, "mean_absolute_difference_in_changes_between_members_as_percent_of_their_mean_size": 7.4}, "r²SCAN with spin–orbit coupling against r²SCAN": {"on_each_member's_sign": {"agree": 6, "disagree": 0}, "on_each_pair's_order": {"agree": 13, "disagree": 0, "too_close_to_tell": 2}, "mean_difference": 0.648, "mean_absolute_difference_as_percent_of_the_mean_size": 6.1, "mean_absolute_difference_in_changes_between_members_as_percent_of_their_mean_size": 17.2}}}]}